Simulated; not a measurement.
{"formula": "Sc6Rh5Ir", "space_group": "Cmmm", "property": "relaxed structure and formation energy", "method": {"name": "r²SCAN", "program": "dft", "known_error": "On alloys and other crystals with few anions or none in our tests, it missed measured formation enthalpies by 0.05 eV per atom and volumes by 1.5% on average. Its competing phases and elements may have used any of our builds. Put on one zero, their energies agreed within 0.13 meV per atom in nine of ten, but about one magnetic run in fifty ended in another state."}, "notes": ["A learned potential took the relaxation's first steps, and DFT finished it. No distortion of lower symmetry was looked for, except any that an order of spins or orbitals brings, so the crystal may be unstable against one.", "The values with spin–orbit coupling rest on a further run, with no atom moved. All the others leave it out.", "The hull is built from a list of measured and predicted phases of these elements, in the same method. Most of those were relaxed by a learned potential and then loosely by DFT, which in a few left the potential's cell as it was.", "In our tests the cohesive energies of 22 transition metals missed by 0.4 eV per atom on average, and a compound carries its elements' errors in proportion.", "The states at the Fermi level are averaged over about 0.1 eV.", "A label such as Sc1 counts that element's sites, in the structure's order.", "The formation energy is relative to hcp Sc (ferromagnetic in r²SCAN, unlike the real metal; the moments lower that metal by about 40 meV per Sc atom), fcc Rh and fcc Ir.", "Our list of phases has no other structure of this formula, so none was compared."], "values": {"formation_energy_eV_per_atom": -1.085, "energy_above_hull_meV_per_atom": 2, "cohesive_energy_eV_per_atom": 5.96, "band_gap_eV": 0.0, "states_at_fermi_level_per_eV_per_atom": 0.26, "unenhanced_sommerfeld_coefficient_mJ_per_K2_per_mol_of_atoms": 0.61, "density_g_per_cm3": 8.17, "volume_Å3_per_atom": 16.55, "magnetic_order": "none", "formation_energy_with_spin_orbit_eV_per_atom": -1.08, "band_gap_with_spin_orbit_eV": 0.0, "states_at_fermi_level_with_spin_orbit_per_eV_per_atom": 0.26, "dimensions_of_bonding": 3, "is_polar": false, "nearest_neighbours_Å": {"Sc–Ir": 2.78, "Sc–Rh": 2.78}, "neighbours": {"Sc1": "2 Ir at 2.78 Å, 6 Rh at 2.78 Å and 6 Sc at 3.21 Å", "Sc2": "7 Rh at 2.78 Å, 1 Ir at 2.78 Å and 6 Sc at 3.21 Å", "Rh1": "8 Sc at 2.78 Å, 2 Ir at 3.21 Å and 4 Rh at 3.21 Å", "Rh2": "8 Sc at 2.78 Å and 6 Rh at 3.21 Å", "Rh3": "8 Sc at 2.78 Å, 4 Rh (2 at 3.20 and 2 at 3.21 Å) and 2 Ir at 3.22 Å", "Ir": "8 Sc at 2.78 Å and 6 Rh (2 at 3.21 and 4 at 3.22 Å)"}, "lowest_mixture_of_other_formulas": [{"formula": "ScRh", "space_group": "Pm-3m", "share_of_atoms": 0.667, "formation_energy_eV_per_atom": -1.075, "structure_is_from": "the Materials Project"}, {"formula": "Sc2RhIr", "space_group": "Fm-3m", "share_of_atoms": 0.333, "formation_energy_eV_per_atom": -1.112, "structure_is_from": "the Materials Project"}], "energy_above_that_mixture_meV_per_atom": 2}, "structure": {"cell": {"a": 4.541, "b": 13.623, "c": 6.419}, "sites": [["Sc", "4k", 0, 0, 0.2503], ["Sc", "8n", 0, 0.3335, 0.25], ["Rh", "2b", 0.5, 0, 0], ["Rh", "4i", 0, 0.1667, 0], ["Rh", "4j", 0, 0.1671, 0.5], ["Ir", "2c", 0.5, 0, 0.5]], "relaxed_in": "r²SCAN", "before_relaxation": {"source": "a calculated one from the Alexandria database", "space_group": "Cmmm", "cell": {"a": 4.574, "b": 13.709, "c": 6.442}, "sites": [["Sc", "4k", 0, 0, 0.2505], ["Sc", "8n", 0, 0.3336, 0.2501], ["Rh", "2b", 0.5, 0, 0], ["Rh", "4i", 0, 0.1668, 0], ["Rh", "4j", 0, 0.1672, 0.5], ["Ir", "2c", 0.5, 0, 0.5]]}}, "notes_on_the_results": {"notes": ["The relaxed crystal is itself among the listed phases, one from Alexandria.", "No lower state came from starting with parallel spins."]}, "run_times": {"relaxation_and_ground_state": ["The learned potential PET-MAD, first guess at the structure, which DFT may not use (12 atoms): 13 s on 4 vCPUs (AMD EPYC).", "r²SCAN single point, 5 runs (12 atoms): from 12 s (160 k-points, light settings) to 24 s (160 k-points, spin-polarised, light settings) on 4 vCPUs (AMD EPYC), summing to 98 s.", "r²SCAN relaxation, 2 runs (12 atoms, 4 steps): 6 s (192 k-points) and 17 s (432 k-points) on 16 vCPUs (AMD EPYC).", "r²SCAN single point with band energies (12 atoms, 216 k-points, bands at 214 k-points): 14 s on 16 vCPUs (AMD EPYC).", "r²SCAN single point with density of states (12 atoms, 135 k-points, 1,080-point k-mesh for the density of states): 12 s on 16 vCPUs (AMD EPYC).", "r²SCAN+SOC single point with density of states (12 atoms, 135 k-points, 1,080-point k-mesh for the density of states): 40 s on 16 vCPUs (AMD EPYC).", "Together these used 31 vCPU-minutes."]}}